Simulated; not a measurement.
{"material": "amorphous Hf₄₈Al₂₈Si₂₄ oxide", "family": "amorphous high-κ oxides", "design": {"base": "Hf", "second": "Si", "second_percent": 24, "third": "Al", "third_percent": 28, "fourth": null, "fourth_percent": 0, "nitrogen": 0}, "nominal_atomic_percent": {"Al": 9.79, "Hf": 16.78, "O": 65.03, "Si": 8.39}, "method": "One cell of this glass, which learned potentials quenched from the melt and DFT then relaxed. One cell's values scatter about the glass's. Springs kept the hot anions from pairing. So fast a quench leaves more disorder than a real glass has, and the composition may really crystallise or unmix. VASP then calculated the cells in r²SCAN+rVV10 at one k-point, without spin. A cell counts as relaxed if no force is over 0.15 eV/Å. A learned potential proposes how the ions follow a strain or a field, and directions in which it slides are pinned. That can leave one cell's modulus a fifth too high. The moduli are Voigt's averages, an upper bound. Neighbours are counted within 1.32 times the cation's usual distance to its three nearest anions, and their means are over the cations. The mean bond length averages each kind of bond's median. The formation energy is from the elements' crystals and molecules, whose runs had their own cutoff and k-meshes, with no correction. The electrons' responses are plain r²SCAN's. The spectrum is of independent electrons on a finer mesh, with the empty bands raised by HSE06's shift. Tauc's line is fitted where α is 30,000 to 200,000 per cm, and no gap is given where it ends well below the cells' lowest transitions. The index is at 633 nm, from ε∞ in a finite field, with that spectrum's dispersion.", "check_against_measurements": {"summary": "Against measurements on dense films and bulk glasses of oxides and oxynitrides, this method's mean error, and its root-mean-square error in a change, were: density 1% low and 5% (45 cases); Young's modulus 18% low and 21% (29 cases); index 1% high and 3% (34 cases); dielectric constant κ 3% low and 37% (76 cases); Tauc gap 13% low and 23% (31 cases, and 1 with no value). Over amorphous materials of all sorts, they were 1% high and 2% for 50 bond lengths, and 1% high and 13% for 53 coordination numbers. No formation energy or thermal conductivity was compared.", "properties": {"density": {"bar": "met", "least_change_taken_as_resolved": "12%"}, "Young's modulus": {"bar": "missed, with an error in a change of 21% (23% among films), against a bar of 11% and 64% for predicting no change", "least_change_taken_as_resolved": "26%"}, "refractive index": {"bar": "missed, with an error in a change of 4.1% among films, against a bar of 3.5% and 19% for predicting no change", "least_change_taken_as_resolved": "7%"}, "dielectric constant κ": {"bar": "missed, with an error in a change of 37% (45% among films), against a bar of 15% and 90% for predicting no change", "least_change_taken_as_resolved": "57%"}, "Tauc gap": {"bar": "missed, with an error in a change of 23%, against a bar of 9% and 39% for predicting no change", "least_change_taken_as_resolved": "26%"}, "mean bond length": {"bar": "missed, with an error in a change of 2.7% among films, against a bar of 2% and 22% for predicting no change", "least_change_taken_as_resolved": "4%"}, "mean coordination number": {"bar": "missed, with an error in a change of 13% (15% among films), against a bar of 10% and 69% for predicting no change", "least_change_taken_as_resolved": "17%"}}}, "atoms_in_the_cell": {"Al": 10, "Hf": 17, "O": 67, "Si": 9}, "density_g_per_cm3": 6.232, "youngs_modulus_gpa": 126.499, "mean_coordination": 5.5, "mean_bond_length_angstrom": 1.955, "formation_energy_ev_per_atom": -3.376, "bulk_modulus_gpa": 106.853, "shear_modulus_gpa": 48.553, "failures": [], "structure_from_the_learned_potential": {"cubic_cell_side_angstrom": 10.756, "positions_angstrom": {"Al": [[10.082, 3.138, 5.615], [6.746, 3.24, 2.863], [3.011, 9.739, 6.0], [5.22, 10.216, 7.951], [2.207, 0.827, 9.101], [9.334, 4.373, 2.512], [8.181, 2.399, 0.65], [5.045, 0.925, 4.557], [5.889, 8.121, 6.561], [8.432, 9.756, 7.46]], "Hf": [[1.833, 9.818, 0.627], [0.715, 8.772, 4.188], [6.465, 6.184, 3.893], [10.305, 7.581, 1.48], [4.469, 2.252, 7.959], [4.402, 1.807, 0.982], [3.864, 3.882, 4.422], [7.575, 1.544, 5.858], [3.062, 4.186, 10.21], [9.826, 6.629, 6.648], [6.959, 4.767, 6.735], [1.907, 1.258, 3.772], [3.981, 9.18, 3.053], [8.047, 5.18, 10.104], [1.822, 3.662, 7.042], [0.939, 5.249, 4.195], [7.751, 9.319, 3.877]], "O": [[0.206, 1.316, 2.642], [3.966, 4.577, 8.172], [5.635, 10.145, 3.69], [9.256, 9.737, 9.013], [9.078, 4.085, 0.743], [3.659, 2.852, 6.208], [4.503, 9.142, 6.641], [10.456, 9.504, 0.615], [2.416, 2.545, 8.695], [8.012, 10.315, 5.583], [9.332, 8.441, 6.674], [0.656, 0.399, 9.807], [6.567, 5.822, 0.586], [8.613, 2.543, 2.471], [10.473, 5.841, 2.583], [9.609, 5.616, 8.732], [0.545, 2.303, 6.608], [7.683, 4.759, 3.129], [3.654, 5.71, 0.637], [7.016, 5.477, 8.506], [3.407, 0.312, 4.926], [3.01, 0.586, 10.662], [5.322, 6.48, 6.862], [4.624, 2.891, 9.997], [0.901, 10.606, 4.767], [4.06, 2.102, 3.335], [8.975, 0.952, 0.089], [5.123, 4.597, 2.753], [3.508, 0.44, 7.901], [1.309, 8.367, 2.263], [2.678, 10.679, 2.421], [0.434, 7.003, 5.14], [8.463, 3.415, 6.288], [5.655, 4.715, 5.154], [6.34, 8.522, 0.441], [9.627, 8.505, 3.365], [8.464, 0.073, 2.853], [10.215, 3.91, 3.984], [8.23, 0.996, 7.76], [5.94, 0.921, 8.94], [6.534, 7.919, 4.941], [6.411, 2.536, 1.304], [9.369, 1.637, 4.767], [1.879, 3.315, 4.454], [2.931, 5.355, 5.953], [3.106, 7.07, 8.055], [1.734, 9.196, 7.045], [6.768, 9.175, 7.657], [2.79, 5.367, 3.204], [8.632, 7.104, 0.31], [2.801, 8.576, 4.544], [5.634, 0.836, 6.299], [6.438, 2.889, 7.526], [0.479, 6.529, 0.023], [7.385, 7.527, 2.57], [1.972, 8.809, 9.692], [1.384, 4.78, 8.992], [0.222, 4.772, 6.201], [2.771, 3.079, 1.013], [5.318, 0.032, 0.961], [4.74, 7.071, 2.875], [8.134, 6.012, 5.699], [0.599, 7.164, 8.165], [3.734, 8.795, 1.032], [7.733, 2.97, 9.722], [4.705, 9.347, 9.379], [6.428, 2.172, 4.249]], "Si": [[7.132, 7.275, 0.973], [5.02, 9.419, 0.152], [0.342, 5.984, 9.3], [9.446, 1.296, 3.172], [4.03, 5.743, 2.176], [3.848, 5.915, 7.232], [1.927, 8.164, 8.241], [7.207, 1.889, 8.65], [9.906, 10.57, 10.189]]}}, "structure_relaxed_by_dft": {"cubic_cell_side_angstrom": 10.724, "positions_angstrom": {"Al": [[10.027, 3.134, 5.643], [6.699, 3.219, 2.859], [3.12, 9.875, 6.028], [5.318, 10.166, 7.839], [2.139, 0.597, 9.008], [9.321, 4.32, 2.522], [8.112, 2.342, 0.676], [5.013, 0.942, 4.568], [5.916, 8.027, 6.547], [8.493, 9.72, 7.371]], "Hf": [[1.804, 9.822, 0.627], [0.815, 8.794, 4.362], [6.43, 6.168, 3.797], [10.302, 7.591, 1.587], [4.401, 2.173, 7.974], [4.325, 1.677, 1.018], [3.899, 3.887, 4.452], [7.541, 1.56, 5.875], [2.97, 4.04, 10.218], [9.841, 6.6, 6.652], [6.889, 4.769, 6.763], [1.911, 1.344, 3.657], [4.062, 9.191, 2.875], [8.067, 5.132, 10.11], [1.806, 3.614, 7.037], [0.947, 5.211, 4.19], [7.82, 9.253, 3.933]], "O": [[0.176, 1.433, 2.573], [3.883, 4.565, 8.238], [5.615, 10.14, 3.743], [9.364, 9.733, 8.897], [9.081, 4.001, 0.763], [3.731, 2.897, 6.231], [4.555, 9.08, 6.566], [10.42, 9.454, 0.589], [2.386, 2.422, 8.661], [8.016, 10.312, 5.604], [9.443, 8.465, 6.509], [0.604, 0.569, 9.952], [6.617, 5.754, 0.684], [8.515, 2.514, 2.502], [10.466, 5.78, 2.56], [9.613, 5.651, 8.785], [0.499, 2.273, 6.634], [7.674, 4.738, 3.135], [3.604, 5.599, 0.611], [6.99, 5.436, 8.555], [3.334, 0.498, 4.942], [3.069, 0.517, 10.526], [5.294, 6.436, 6.955], [4.56, 2.817, 10.017], [0.836, 10.7, 4.615], [4.063, 2.13, 3.293], [8.793, 0.853, 0.079], [5.129, 4.585, 2.739], [3.403, 0.347, 7.689], [1.304, 8.439, 2.317], [2.736, 0.022, 2.286], [0.473, 6.921, 5.13], [8.405, 3.41, 6.302], [5.627, 4.819, 5.136], [6.241, 8.37, 0.326], [9.669, 8.45, 3.453], [8.476, 0.033, 2.868], [10.188, 3.873, 4.002], [8.183, 1.001, 7.769], [5.889, 0.889, 8.937], [6.546, 7.84, 4.924], [6.342, 2.43, 1.331], [9.307, 1.647, 4.776], [1.905, 3.314, 4.526], [2.911, 5.357, 5.998], [3.072, 7.128, 8.079], [1.697, 9.036, 6.667], [6.838, 9.089, 7.609], [2.809, 5.346, 3.216], [8.658, 7.091, 0.332], [2.905, 8.752, 4.416], [5.613, 0.781, 6.333], [6.373, 2.876, 7.534], [0.595, 6.645, 0.053], [7.377, 7.587, 2.541], [1.918, 9.284, 9.277], [1.357, 4.763, 8.998], [0.205, 4.738, 6.217], [2.701, 2.941, 1.092], [5.194, 10.523, 1.113], [4.731, 7.066, 2.761], [8.13, 6.0, 5.814], [0.6, 7.206, 8.168], [3.577, 8.667, 0.854], [7.67, 2.962, 9.736], [4.706, 9.328, 9.247], [6.344, 2.243, 4.32]], "Si": [[7.145, 7.252, 0.954], [4.929, 9.29, 0.061], [0.387, 6.03, 9.33], [9.417, 1.293, 3.183], [4.011, 5.7, 2.137], [3.794, 5.911, 7.302], [1.888, 8.237, 8.059], [7.155, 1.882, 8.661], [9.864, 10.556, 10.164]]}}, "run_times": ["melt and quench on the learned potential PET-MAD-S 1.6 (with VASP's single points, to correct its pressure), 6 runs (100 to 103 atoms): 4,401 to 7,474 s each on 4 vCPUs (AMD EPYC, Intel Xeon).", "r²SCAN+rVV10 relaxation in VASP, 6 runs (100 to 103 atoms): 215 to 865 s each on 16 vCPUs (AMD EPYC, Intel Xeon).", "r²SCAN response to a field in VASP, 4 runs (100 to 103 atoms): 616 to 1,407 s each on 16 vCPUs (Intel Xeon).", "r²SCAN+rVV10 force constants in VASP, 4 runs (100 to 103 atoms): 486 to 785 s each on 16 vCPUs (AMD EPYC, Intel Xeon).", "r²SCAN+rVV10 elastic constants in VASP, 6 runs (100 to 103 atoms): 733 to 3,437 s each on 16 vCPUs (AMD EPYC).", "HSE06 levels in VASP, 4 runs (100 to 103 atoms): 182 to 213 s each on 16 vCPUs (AMD EPYC, Intel Xeon).", "r²SCAN optical spectrum in VASP, 4 runs (100 to 103 atoms): 485 to 897 s each on 16 vCPUs (AMD EPYC, Intel Xeon)."]}